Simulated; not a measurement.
{"formula": "MnAlF5", "space_group": "Cmcm", "property": "relaxed structure and formation energy", "method": {"name": "r²SCAN+U (U = 1.7 eV on Mn)", "program": "dft", "known_error": "On oxides and halides with a U in our tests, it missed measured formation enthalpies by 0.03 eV per atom and volumes by 1% on average. Its competing phases and elements may have used any of our builds. Put on one zero, their energies agreed within 0.13 meV per atom in nine of ten, but about one magnetic run in fifty ended in another state."}, "notes": ["A learned potential took the relaxation's first steps, and DFT finished it. No distortion of lower symmetry was looked for, except any that an order of spins or orbitals brings, so the crystal may be unstable against one.", "The hull is built from a list of measured and predicted phases of these elements, in the same method. Most of those were relaxed by a learned potential and then loosely by DFT, which in a few left the potential's cell as it was.", "The energies of the metals with a U, and of O₂, F₂ and Cl₂, each have a shift that is fitted to measured formation enthalpies.", "In our tests on fluorides of Cr and Co, the method favoured the metal's higher valence by about 0.2 eV per metal atom, which bears on the energy above the hull.", "A label such as F1 counts that element's sites, in the structure's order.", "The formation energy is relative to Mn's fitted energy, fcc Al and F₂'s fitted energy.", "Its gap is called direct or indirect in the zone of the magnetic cell, which is twice as large as the crystal's primitive cell and folds its bands.", "In our tests on five chlorides and bromides, the gap in r²SCAN with a U was up to 1.5 eV too narrow. We have tested no fluoride, whose gap may be several eV too narrow.", "r²SCAN+U can choose the wrong magnetic order, or give one to a crystal that really has none."], "values": {"formation_energy_eV_per_atom": -3.474, "energy_above_hull_meV_per_atom": 12, "band_gap_eV": 4.9, "gap_is_direct": true, "least_direct_gap_eV": 4.9, "density_g_per_cm3": 3.47, "volume_Å3_per_atom": 12.08, "magnetic_order": "antiferromagnetic", "kind_of_order_is_decided_in_this_method": true, "net_moment_μB_per_formula_unit": 0.0, "dimensions_of_bonding": 3, "is_polar": false, "nearest_neighbours_Å": {"Al–F": 1.77, "Mn–F": 2.03}, "neighbours": {"Mn": "6 F (2 at 2.03 and 4 at 2.22 Å) [MnF₆ octahedron, angles 72 to 108°]", "Al": "6 F (2 at 1.77, 2 at 1.80 and 2 at 1.83 Å) [AlF₆ octahedron]", "F1": "2 Al at 1.80 Å (172° apart)", "F2": "1 Al at 1.77 Å and 1 Mn at 2.03 Å (Al–F–Mn 167°)", "F3": "1 Al at 1.83 Å and 2 Mn at 2.22 Å"}, "shortest_distances_of_other_pairs_Å": {"Mn–Mn": 3.59, "Al–Al": 3.59, "Mn–Al": 3.6}, "lowest_mixture_of_other_formulas": [{"formula": "AlF3", "space_group": "R-3c", "share_of_atoms": 0.571, "formation_energy_eV_per_atom": -3.886, "structure_is_from": "the Materials Project"}, {"formula": "MnF2", "space_group": "P4_2/mnm", "share_of_atoms": 0.429, "formation_energy_eV_per_atom": -2.953, "structure_is_from": "the Materials Project"}], "energy_above_that_mixture_meV_per_atom": 12}, "measured": ["Measured at an unlisted temperature: a = 3.584 Å, b = 9.854 Å and c = 9.537 Å (Ferey et al., Journal of Solid State Chemistry, 1993; COD 1000348). The relaxed volume is 0.4% larger. In the measured cell, the relaxed fractional coordinates put every atom within 0.02 Å of its measured place.", "Measured on MnAlF5 (Ama2): density 3.52 g/cm³ (pycnometry).", "Measured: volume 12.03 Å³/atom (diffraction)."], "structure": {"cell": {"a": 3.59, "b": 9.897, "c": 9.52}, "sites": [["Mn", "4a", 0, 0, 0], ["Al", "4c", 0, 0.2952, 0.25], ["F", "4c", 0, 0.8079, 0.25], ["F", "8f", 0, 0.1712, 0.1165], ["F", "8f", 0, 0.4279, 0.1154]], "relaxed_in": "r²SCAN+U (U = 1.7 eV on Mn)", "before_relaxation": {"source": "a measured one from the Crystallography Open Database", "space_group": "Cmcm", "cell": {"a": 3.584, "b": 9.854, "c": 9.537}, "sites": [["Mn", "4a", 0, 0, 0], ["Al", "4c", 0, 0.2941, 0.25], ["F", "4c", 0, 0.8077, 0.25], ["F", "8f", 0, 0.1704, 0.1176], ["F", "8f", 0, 0.4269, 0.1156]]}}, "notes_on_the_results": {"notes": ["Through its 6 F, Mn shares edges with 2 Mn, and corners with 6 Al. Through its 6 F, Al shares corners with 6 Mn and 2 Al (Al–F–Al 172°).", "Another structure of this formula, one from the Materials Project in space group Immm, lies 2 meV per atom above the crystal, which counts as a tie, and has nearly the same volume.", "The relaxed crystal is itself among the listed phases, one from the Materials Project, and the Materials Project or the COD lists a sample in its space group.", "Occupations of the d shells' natural orbitals, out of 1 for each spin, with U = 1.7 eV on Mn: Mn, majority 1.00 × 4, 0.99 and minority 0.07, 0.05, 0.03, 0.02, 0.01."]}, "run_times": {"relaxation_and_ground_state": ["r²SCAN+U single point, 9 runs (spin-polarised): from 8 s (14 atoms, 80 k-points) to 48 s (28 atoms, 144 k-points) on 4 vCPUs, summing to 2.8 min.", "r²SCAN+U single point, 4 runs (spin-polarised): from 8 s (28 atoms, 48 k-points, light settings) to 14 s (14 atoms, 288 k-points) on 16 vCPUs, summing to 44 s.", "r²SCAN+U relaxation (14 atoms, 80 k-points, spin-polarised, 6 steps): 18 s on 16 vCPUs (Intel Xeon).", "r²SCAN+U single point with band energies (28 atoms, 144 k-points, bands at 92 k-points, spin-polarised): 4 s on one H100 GPU.", "r²SCAN+U single point with band energies (28 atoms, 144 k-points, bands at 5 k-points, spin-polarised): 12 s on 16 vCPUs (AMD EPYC).", "Together these used 31 vCPU-minutes and 4 s of an H100."]}}